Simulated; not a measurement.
{"formula": "Ca2AuSn", "space_group": "P4/mmm", "property": "Mössbauer parameters", "of": {"nucleus": "197Au"}, "method": {"name": "r²SCAN", "program": "dft", "known_error": "Those of linear gold(I) were 11 to 38% too small, and those of square-planar gold(III) up to 1.9 mm/s off, most of all where the measured one is near zero."}, "notes": ["Spin–orbit coupling is left out, which can move the gradients at and beside Au and Sn. In our tests it moved some heavy elements' by next to nothing, and Bi's in Bi₂Se₃ by over half.", "The line was fitted to shifts from −1.47 to +2.45 mm/s, so one outside that range may be further off."], "caution": "The crystal's structure or ground state is in some doubt; see the notes after the results.", "structure": {"cell": {"a": 5.388, "c": 3.571}, "sites": [["Ca", "2e", 0, 0.5, 0.5], ["Au", "1a", 0, 0, 0], ["Sn", "1c", 0.5, 0.5, 0]], "relaxed_in": "r²SCAN", "starting_structure": "a calculated one from the Alexandria database"}, "values": {"sites": {"Au": {"isomer_shift_mm_per_s": null, "quadrupole_splitting_mm_per_s": -0.27, "Vzz_1e21_V_per_m2": -2.52, "asymmetry": 0, "Vzz_axis": "along c (towards a neighbouring Au)"}}}, "ground_state": {"method": "r²SCAN", "program": "dft", "energy_above_hull_meV_per_atom": 55, "magnetic_order": "none"}, "notes_on_the_results": {"notes": ["The parameters are for atoms at rest. Velocities are for the γ ray of 77.3 keV. The splitting has the sign of eQVzz, for the ground level's tabulated quadrupole moment Q of +547 mb (Stone, IAEA, INDC(NDS)-0833, 2021).", "At Au the isomer shift comes out as +5.63 mm/s.", "At Au, a coarser mesh of k-points changes the quadrupole splitting by 0.02 mm/s.", "By Löwdin's projections in the DFT code, Au's d orbitals hold 9.75 electrons, and dxy + dx²−y² − (dxz + dyz)/2 − dz² is 0.00, with z along the axis of Vzz. These counts move charge from anions to cations, so they compare only between sites with like neighbours, and to about 0.03 electron. A positive imbalance makes Vzz more positive, but uneven p orbitals, which aren't counted, often outweigh it.", "The isomer shift is against a source in Pt, from the density at the nucleus by a straight line that is fitted to the measured shifts of 12 sites. It misses those by nearly a fifth of their range, so the shift isn't given as a value.", "The remaining notes are on the crystal's structure and ground state.", "Another structure of this formula, one from Alexandria in space group P4/mmm too but with its atoms arranged differently, lies 19 meV per atom below the crystal."]}, "run_times": {"this_property": ["r²SCAN single point with electric field gradients (4 atoms, 9,450 k-points): 1.7 min on 4 vCPUs (Intel Xeon).", "r²SCAN single point with electric field gradients on a coarser k-mesh as a check (4 atoms, 3,872 k-points): 28 s on 4 vCPUs (Intel Xeon).", "r²SCAN single point (4 atoms, 1,944 k-points): 25 s on 4 vCPUs (Intel Xeon).", "Together these used 10 vCPU-minutes."]}}